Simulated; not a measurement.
{"material": "MnCoSi on AlN(10-10)", "family": "contacts to nitride semiconductors", "design": {"semiconductor": "AlN", "face": "(10-10)", "contact": "MnCoSi"}, "method": "Our DFT code. The contact is strained by up to 7% to fit the semiconductor's face, in up to eight orientations. For each, the learned potential PET-MAD searches where the two crystals end and how their outer atoms lie. Cells are ranked by its interface energy plus its energy for straining 1 nm of the contact. The lowest four, of those within 0.4 J/m² of the lowest, are relaxed in r²SCAN with PAW at 480 eV. Each alternates semiconductor and contact, with no vacuum and two interfaces, which are searched separately. Unless the face is polar, its barrier is the mean of the two. The electrostatic potential in the semiconductor's middle places the bulk's HSE06 band edges against r²SCAN's Fermi level, and the result is the mean over the cells. A cell's k-mesh is shifted to leave out the zone's centre and its other high-symmetry points, so that r²SCAN's narrow gap holds the Fermi level back less. VASP supplied the edges' small steps from the k-mesh to the true extrema, and the valence edge's rise by spin–orbit coupling.", "check_against_measurements": {"summary": "This method failed its comparison with measurements on such contacts. Against published electron barriers of 13 contacts on GaN and AlN, it was 1.16 eV off (root mean square), though studies of n-type and p-type layers differ by more than that among themselves. Within one study, the difference between two contacts was 1.00 eV off, which is worse than the 0.42 eV of predicting none. AlGaN₂, BN, most compounds and interface energies are unchecked. That comparison came before the search was made to favour stoichiometric faces, and a rerun of most of its cases was still worse than predicting none. The calculated gaps of GaN and AlN are 3.15 and 5.61 eV, against a measured 3.43 (Liu et al., MRS Proceedings) and 6.02 (Physical Review B 82, 075208, 2010). So these values are this method's, and aren't known to be a real contact's.", "properties": {}}, "no_result": "1 of its 1 cells gave no result, as their electrons didn't reach self-consistency, their distances or energies were impossible, or their runs were lost.", "run_times": ["structure search with the learned potential PET-MAD (212 atoms): 1,122 s on 16 vCPUs (AMD EPYC)."]}